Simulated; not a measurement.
{"film": "amorphous In–Ga oxide (In:Ga = 1:5)", "defect": "none", "method": "Plane-wave PAW DFT in VASP 6.6.1, with the potentials In_d, Ga_d_GW, Zn, O and H, at 450 eV, in a periodic amorphous cell of about 72 metal atoms, made self-consistent at the one k-point (¼, ¼, ¼). Each run begins with a rough one in PBEsol, which in a charged cell gives a BRMIX warning, as it starts from neutral atoms. Every run is a single point at a structure that r²SCAN relaxed in our DFT code, in a cell that a learned potential had quenched. The O K edge is the absorption of X-rays by one O's 1s electron, in the dipole approximation, as the mean of three polarisations. The cell is made self-consistent, without spin, with a whole 1s electron or half of one taken from that O and from the cell, in the meta-GGA r²SCAN or LAK. With that density held, the empty levels are found at four special k-points. A line's energy is its level, plus the cost in total energy of the whole hole in the same functional, plus one constant for each method, which puts crystalline ZnO's highest peak at 537.6 eV, the median of seven published spectra, which span 1.1 eV. Lines are Gaussians, 1 eV wide at half height, and there are no vibrations or excitations of a second electron. Everything is for 528 to 548 eV. The edge is where the cross-section first reaches 0.25 Mb, the mean energy is weighted by it, and a peak is a maximum that stands out by 3% of the highest. An initial-state shift is the depth of r²SCAN's 1s level with no hole, less the mean in the perfect cell. The O were drawn at random. In, Ga and Zn count as bonded to O within 2.65, 2.35 and 2.5 Å, and to H within 2.45, 2.2 and 2.25, and H to O within 1.3.", "film's_making": "The film is modelled by 8 cubic, periodic and stoichiometric cells of 180 atoms, with no surface and no hydrogen of their own. A learned potential cooled each from a melt, at 10 K/ps from 1,900 to 700 K, at no pressure. r²SCAN relaxed the cells to zero pressure, though a cube keeps a shear stress of about 1 GPa, and aged them: it put a vacancy (neutral, and +2) or a proton at each O, or a hydride beside each metal atom, relaxed, undid that and relaxed again, and kept any form that was over 0.04 eV lower with no O–O or metal–metal bond. A wider search can still find lower ones. A sputtered or ALD film isn't made so, and its structure may differ.", "known_errors": "At three sites in r²SCAN with a whole hole, a 3×3×3 mesh in place of the four k-points changed the cross-section by 1% on average, and moved the edge and peaks by at most 0.1 eV, though a faint peak can come or go. No larger cell was tried, and no second code has repeated a spectrum.", "lab_check": "Six measured peaks of crystalline β-Ga₂O₃, In₂O₃ and Mg(OH)₂ were compared with our nearest ones. On the scale that we had fixed beforehand, from the highest peaks of ZnO and MgO, r²SCAN's with a whole hole were 1.0 eV off on average, or 30% of the peaks' spacing, which misses our bar of 15%. That matched different peaks of MgO, so after seeing the spectra we set the scale here on ZnO alone. On it the miss is 0.5 eV (15%) with a whole hole in either functional, which is no fresh test. Half a hole does as well on the oxides, but gives no separate first peak in the hydroxide. The heights weren't checked, and we found no measured spectrum of a film like these or of a defect.", "series": "O K edges: perfect cells of amorphous In–Ga oxide (In:Ga = 1:5)", "cell": {"name": "cell 5", "atoms": "In12 Ga60 O108", "side_Å": 12.96, "film's_density_g/cm³": 5.5}, "atoms": [{"O": "atom 124", "neighbours_(and_how_many_O_each_metal_has)": "Ga at 1.86 Å (4 O), Ga at 1.87 Å (4 O), Ga at 1.89 Å (4 O)", "initial-state_shift_in_r²SCAN_eV": 0.49, "cross-section_in_Mb_at_every_0.5_eV_from_528_eV": {"r²SCAN, whole hole": "0.00 0.00 0.00 0.00 0.00 0.00 0.00 0.00 0.01 0.05 0.16 0.44 0.92 1.29 1.22 0.95 0.80 0.86 0.98 1.01 0.88 0.77 0.71 0.72 0.77 0.75 0.64 0.54 0.46 0.37 0.34 0.34 0.32 0.30 0.29 0.32 0.40 0.44 0.42 0.39 0.36"}, "peaks_in_eV_(and_Mb)": {"r²SCAN, whole hole": "534.6 (1.32), 537.3 (1.02), 540.1 (0.78), 546.5 (0.44)", "r²SCAN, half a hole": "535.2 (1.09), 537.2 (1.08), 540.2 (1.02), 546.9 (0.50)", "LAK, whole hole": "534.6 (1.27), 537.2 (1.00), 540.2 (0.74), 546.6 (0.43)"}, "edge_eV": {"r²SCAN, whole hole": 533.2, "r²SCAN, half a hole": 533.33, "LAK, whole hole": 533.17}, "mean_energy_eV": {"r²SCAN, whole hole": 539.01, "r²SCAN, half a hole": 539.52, "LAK, whole hole": 538.99}}, {"O": "atom 102", "neighbours_(and_how_many_O_each_metal_has)": "Ga at 1.87 Å (4 O), Ga at 1.89 Å (5 O), Ga at 1.99 Å (5 O)", "initial-state_shift_in_r²SCAN_eV": -0.06, "cross-section_in_Mb_at_every_0.5_eV_from_528_eV": {"r²SCAN, whole hole": "0.00 0.00 0.00 0.00 0.00 0.00 0.00 0.02 0.09 0.21 0.41 0.73 1.19 1.35 1.02 0.74 0.72 0.73 0.69 0.63 0.59 0.66 0.82 0.85 0.80 0.67 0.56 0.52 0.49 0.44 0.33 0.28 0.33 0.43 0.53 0.56 0.53 0.50 0.45 0.40 0.37"}, "peaks_in_eV_(and_Mb)": {"r²SCAN, whole hole": "534.4 (1.37), 539.4 (0.86), 545.3 (0.56)", "r²SCAN, half a hole": "534.7 (1.16), 539.6 (0.97), 546.1 (0.62)", "LAK, whole hole": "534.3 (1.33), 539.4 (0.82), 545.4 (0.53)"}, "edge_eV": {"r²SCAN, whole hole": 532.6, "r²SCAN, half a hole": 532.75, "LAK, whole hole": 532.56}, "mean_energy_eV": {"r²SCAN, whole hole": 539.14, "r²SCAN, half a hole": 539.53, "LAK, whole hole": 539.11}}, {"O": "atom 130", "neighbours_(and_how_many_O_each_metal_has)": "Ga at 1.88 Å (5 O), Ga at 1.88 Å (4 O), Ga at 2.06 Å (5 O)", "initial-state_shift_in_r²SCAN_eV": -0.13, "cross-section_in_Mb_at_every_0.5_eV_from_528_eV": {"r²SCAN, whole hole": "0.00 0.00 0.00 0.00 0.00 0.00 0.01 0.03 0.08 0.19 0.44 0.89 1.32 1.27 0.93 0.68 0.56 0.49 0.47 0.52 0.60 0.70 0.80 0.86 0.86 0.88 0.87 0.81 0.69 0.60 0.48 0.39 0.39 0.47 0.49 0.42 0.34 0.30 0.30 0.30 0.30"}, "peaks_in_eV_(and_Mb)": {"r²SCAN, whole hole": "534.2 (1.36), 540.6 (0.88), 544.8 (0.50)", "r²SCAN, half a hole": "534.4 (1.28), 540.9 (1.15), 544.6 (0.65)", "LAK, whole hole": "534.1 (1.29), 540.5 (0.87), 544.8 (0.49)"}, "edge_eV": {"r²SCAN, whole hole": 532.65, "r²SCAN, half a hole": 532.71, "LAK, whole hole": 532.61}, "mean_energy_eV": {"r²SCAN, whole hole": 539.1, "r²SCAN, half a hole": 539.54, "LAK, whole hole": 539.09}}, {"O": "atom 169", "neighbours_(and_how_many_O_each_metal_has)": "Ga at 1.80 Å (6 O), Ga at 1.82 Å (4 O)", "initial-state_shift_in_r²SCAN_eV": -0.67, "cross-section_in_Mb_at_every_0.5_eV_from_528_eV": {"r²SCAN, whole hole": "0.00 0.00 0.00 0.00 0.00 0.01 0.06 0.14 0.28 0.50 0.78 0.94 0.96 0.89 0.78 0.71 0.70 0.67 0.67 0.87 0.92 0.74 0.63 0.57 0.49 0.43 0.44 0.46 0.44 0.37 0.34 0.35 0.36 0.37 0.36 0.36 0.36 0.35 0.40 0.45 0.44"}, "peaks_in_eV_(and_Mb)": {"r²SCAN, whole hole": "533.8 (0.97), 537.8 (0.94), 541.6 (0.46)", "r²SCAN, half a hole": "534.4 (1.06), 537.7 (1.10), 541.5 (0.63), 547.2 (0.50)", "LAK, whole hole": "534.0 (0.96), 537.8 (0.90)"}, "edge_eV": {"r²SCAN, whole hole": 531.91, "r²SCAN, half a hole": 532.06, "LAK, whole hole": 531.9}, "mean_energy_eV": {"r²SCAN, whole hole": 538.61, "r²SCAN, half a hole": 538.98, "LAK, whole hole": 538.59}}, {"O": "atom 157", "neighbours_(and_how_many_O_each_metal_has)": "Ga at 1.81 Å (4 O), Ga at 1.86 Å (4 O), Ga at 1.93 Å (5 O)", "initial-state_shift_in_r²SCAN_eV": -0.14, "cross-section_in_Mb_at_every_0.5_eV_from_528_eV": {"r²SCAN, whole hole": "0.00 0.00 0.00 0.00 0.00 0.00 0.00 0.01 0.04 0.11 0.21 0.37 0.61 0.86 1.08 1.10 0.86 0.76 0.87 0.99 1.02 0.95 0.87 0.81 0.71 0.65 0.63 0.61 0.56 0.45 0.36 0.37 0.44 0.48 0.47 0.39 0.32 0.30 0.28 0.27 0.30"}, "peaks_in_eV_(and_Mb)": {"r²SCAN, whole hole": "535.3 (1.13), 537.9 (1.02), 544.6 (0.48)", "r²SCAN, half a hole": "535.5 (1.04), 538.2 (1.06), 544.4 (0.59)", "LAK, whole hole": "535.2 (1.12), 537.7 (0.97), 544.5 (0.48)"}, "edge_eV": {"r²SCAN, whole hole": 533.14, "r²SCAN, half a hole": 533.31, "LAK, whole hole": 533.13}, "mean_energy_eV": {"r²SCAN, whole hole": 539.17, "r²SCAN, half a hole": 539.72, "LAK, whole hole": 539.14}}, {"O": "atom 158", "neighbours_(and_how_many_O_each_metal_has)": "Ga at 1.85 Å (4 O), Ga at 1.87 Å (4 O), In at 2.19 Å (6 O)", "initial-state_shift_in_r²SCAN_eV": 0.14, "cross-section_in_Mb_at_every_0.5_eV_from_528_eV": {"r²SCAN, whole hole": "0.00 0.00 0.00 0.00 0.00 0.00 0.00 0.02 0.06 0.19 0.45 0.80 1.12 1.16 0.98 0.86 0.83 0.86 0.92 1.01 0.97 0.86 0.77 0.77 0.69 0.59 0.48 0.38 0.32 0.27 0.22 0.23 0.29 0.31 0.29 0.25 0.24 0.24 0.24 0.25 0.25"}, "peaks_in_eV_(and_Mb)": {"r²SCAN, whole hole": "534.3 (1.18), 537.6 (1.01), 544.5 (0.31)", "r²SCAN, half a hole": "534.9 (1.01), 537.6 (1.19), 539.3 (1.16), 544.1 (0.37)", "LAK, whole hole": "534.3 (1.20), 537.5 (0.95), 544.4 (0.31)"}, "edge_eV": {"r²SCAN, whole hole": 532.65, "r²SCAN, half a hole": 532.71, "LAK, whole hole": 532.62}, "mean_energy_eV": {"r²SCAN, whole hole": 538.27, "r²SCAN, half a hole": 538.77, "LAK, whole hole": 538.21}}, {"O": "atom 167", "neighbours_(and_how_many_O_each_metal_has)": "Ga at 1.88 Å (4 O), Ga at 1.88 Å (4 O), Ga at 1.94 Å (4 O)", "initial-state_shift_in_r²SCAN_eV": 0.52, "cross-section_in_Mb_at_every_0.5_eV_from_528_eV": {"r²SCAN, whole hole": "0.00 0.00 0.00 0.00 0.00 0.00 0.00 0.01 0.04 0.11 0.28 0.65 1.03 1.20 1.17 0.98 0.79 0.70 0.67 0.82 1.06 1.04 0.78 0.66 0.64 0.57 0.46 0.43 0.51 0.55 0.54 0.52 0.44 0.37 0.34 0.32 0.30 0.29 0.31 0.33 0.33"}, "peaks_in_eV_(and_Mb)": {"r²SCAN, whole hole": "534.7 (1.21), 538.2 (1.10), 542.4 (0.55)", "r²SCAN, half a hole": "535.1 (1.05), 538.1 (1.25), 543.2 (0.68)", "LAK, whole hole": "534.6 (1.14), 538.2 (1.03), 542.5 (0.52)"}, "edge_eV": {"r²SCAN, whole hole": 532.94, "r²SCAN, half a hole": 532.97, "LAK, whole hole": 532.89}, "mean_energy_eV": {"r²SCAN, whole hole": 538.9, "r²SCAN, half a hole": 539.39, "LAK, whole hole": 538.9}}, {"O": "atom 99", "neighbours_(and_how_many_O_each_metal_has)": "Ga at 1.84 Å (4 O), Ga at 1.90 Å (5 O), In at 2.13 Å (5 O)", "initial-state_shift_in_r²SCAN_eV": 0.19, "cross-section_in_Mb_at_every_0.5_eV_from_528_eV": {"r²SCAN, whole hole": "0.00 0.00 0.00 0.00 0.00 0.00 0.00 0.02 0.07 0.18 0.40 0.70 0.97 1.15 1.07 0.98 1.04 1.06 0.96 0.87 0.82 0.73 0.66 0.61 0.60 0.59 0.54 0.49 0.45 0.39 0.32 0.27 0.24 0.22 0.22 0.22 0.21 0.23 0.24 0.26 0.32"}, "peaks_in_eV_(and_Mb)": {"r²SCAN, whole hole": "534.6 (1.16), 536.3 (1.06)", "r²SCAN, half a hole": "536.4 (1.20)", "LAK, whole hole": "534.6 (1.13), 536.1 (1.07)"}, "edge_eV": {"r²SCAN, whole hole": 532.7, "r²SCAN, half a hole": 532.7, "LAK, whole hole": 532.65}, "mean_energy_eV": {"r²SCAN, whole hole": 538.29, "r²SCAN, half a hole": 538.78, "LAK, whole hole": 538.24}}], "mean_spectrum_of_those_atoms": {"cross-section_in_Mb_at_every_0.5_eV_from_528_eV": {"r²SCAN, whole hole": "0.00 0.00 0.00 0.00 0.00 0.00 0.01 0.03 0.08 0.19 0.39 0.69 1.02 1.15 1.03 0.87 0.79 0.76 0.78 0.84 0.86 0.81 0.75 0.73 0.70 0.64 0.58 0.53 0.49 0.43 0.37 0.34 0.35 0.37 0.37 0.35 0.34 0.33 0.33 0.33 0.33", "r²SCAN, half a hole": "0.00 0.00 0.00 0.00 0.00 0.00 0.02 0.04 0.09 0.18 0.32 0.52 0.78 0.97 1.02 0.98 0.91 0.85 0.88 0.97 1.00 0.96 0.93 0.93 0.91 0.86 0.80 0.75 0.67 0.56 0.49 0.46 0.45 0.46 0.44 0.42 0.40 0.40 0.40 0.39 0.39", "LAK, whole hole": "0.00 0.00 0.00 0.00 0.00 0.00 0.01 0.04 0.09 0.20 0.41 0.70 1.01 1.12 1.01 0.86 0.78 0.76 0.76 0.80 0.80 0.75 0.70 0.70 0.67 0.63 0.56 0.51 0.47 0.42 0.36 0.34 0.35 0.37 0.36 0.34 0.33 0.32 0.33 0.33 0.33"}, "peaks_in_eV_(and_Mb)": {"r²SCAN, whole hole": "534.5 (1.15), 537.8 (0.86)", "r²SCAN, half a hole": "534.9 (1.02), 537.9 (1.00)", "LAK, whole hole": "534.4 (1.12), 537.8 (0.81)"}, "edge_eV": {"r²SCAN, whole hole": 532.67, "r²SCAN, half a hole": 532.78, "LAK, whole hole": 532.64}, "mean_energy_eV": {"r²SCAN, whole hole": 538.82, "r²SCAN, half a hole": 539.29, "LAK, whole hole": 538.8}}, "run_times": ["r²SCAN ground state, with core levels and field gradients, in VASP (180 atoms): 736 s on 16 vCPUs (AMD EPYC).", "r²SCAN single point with a core hole, and its absorption at that density, in VASP, 8 runs (180 atoms): 2,124 to 2,985 s each on 16 vCPUs (AMD EPYC, Intel Xeon).", "r²SCAN single point with half a core hole, and its absorption at that density, in VASP, 8 runs (180 atoms): 1,672 to 4,136 s each on 16 vCPUs (AMD EPYC, Intel Xeon).", "LAK single point with a core hole, and its absorption at that density, in VASP, 8 runs (180 atoms): 1,734 to 3,567 s each on 16 vCPUs (AMD EPYC, Intel Xeon).", "LAK ground state, with core levels and field gradients, in VASP (180 atoms): 806 s on 16 vCPUs (AMD EPYC)."]}